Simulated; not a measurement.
{"formula": "Cs5Au4I", "space_group": "P4/mmm", "property": "relaxed structure and formation energy", "method": {"name": "r²SCAN", "program": "our DFT code", "known_error": "On alloys and other crystals with few anions or none in our tests, it missed measured formation enthalpies by 0.05 eV per atom and volumes by 1.5% on average. Its competing phases and elements may have used any of our builds. Put on one zero, their energies agreed within 0.13 meV per atom in nine of ten, but about one magnetic run in fifty ended in another state."}, "notes": ["A learned potential took the relaxation's first steps, and DFT finished it. No distortion of lower symmetry was looked for, except any that an order of spins or orbitals brings, so the crystal may be unstable against one.", "The values with spin–orbit coupling rest on a further run, with no atom moved. All the others leave it out. In our tests on six compounds, our DFT code and VASP differed by 0.01 eV per atom on average in the coupling's effect on the formation energy.", "The hull is built from a list of measured and predicted phases of these elements, in the same method. Most of those were relaxed by a learned potential and then loosely by DFT, which in a few left the potential's cell as it was.", "In our tests the cohesive energies of 22 transition metals missed by 0.4 eV per atom on average, and a compound carries its elements' errors in proportion.", "A label such as Cs1 counts that element's sites, in the structure's order.", "The formation energy is relative to bcc Cs, fcc Au and solid I₂.", "In an intermetallic compound, boride, carbide or silicide of a transition metal, the gap in r²SCAN can be too wide as well as too narrow."], "structure": {"cell": {"a": 4.361, "c": 21.632}, "sites": [["Cs", "1a", 0, 0, 0], ["Cs", "2g", 0, 0, 0.1942], ["Cs", "2g", 0, 0, 0.3902], ["Au", "2h", 0.5, 0.5, 0.0972], ["Au", "2h", 0.5, 0.5, 0.2903], ["I", "1d", 0.5, 0.5, 0.5]], "relaxed_in": "r²SCAN", "before_relaxation": {"source": "a calculated one from the Alexandria database", "space_group": "P4/mmm", "cell": {"a": 4.434, "c": 22.075}, "sites": [["Cs", "1a", 0, 0, 0], ["Cs", "2g", 0, 0, 0.1955], ["Cs", "2g", 0, 0, 0.3925], ["Au", "2h", 0.5, 0.5, 0.0979], ["Au", "2h", 0.5, 0.5, 0.2926], ["I", "1d", 0.5, 0.5, 0.5]]}}, "values": {"formation_energy_eV_per_atom": -0.636, "energy_above_hull_meV_per_atom": 13, "cohesive_energy_eV_per_atom": 2.47, "band_gap_eV": 1.64, "gap_is_direct": false, "least_direct_gap_eV": 2.19, "density_g_per_cm3": 6.38, "volume_Å3_per_atom": 41.13, "magnetic_order": "none", "formation_energy_with_spin_orbit_eV_per_atom": -0.584, "band_gap_with_spin_orbit_eV": 1.61, "least_direct_gap_with_spin_orbit_eV": 1.86, "dimensions_of_bonding": 3, "is_polar": false, "nearest_neighbours_Å": {"Cs–Au": 3.72, "Cs–I": 3.89}, "neighbours": {"Cs1": "8 Au at 3.73 Å and 6 Cs (2 at 4.20 and 4 at 4.36 Å)", "Cs2": "8 Au (4 at 3.72 and 4 at 3.73 Å) and 6 Cs (1 at 4.20, 1 at 4.24 and 4 at 4.36 Å)", "Cs3": "4 Au at 3.77 Å, 4 I at 3.89 Å and 5 Cs (1 at 4.24 and 4 at 4.36 Å)", "Au1": "8 Cs at 3.73 Å", "Au2": "8 Cs (4 at 3.72 and 4 at 3.77 Å)", "I": "8 Cs at 3.89 Å [ICs₈ cube]"}, "lowest_mixture_of_other_formulas": [{"formula": "CsAu", "space_group": "Cmcm", "share_of_atoms": 0.8, "formation_energy_eV_per_atom": -0.366, "structure_is_from": "Alexandria"}, {"formula": "CsI", "space_group": "Pm-3m", "share_of_atoms": 0.2, "formation_energy_eV_per_atom": -1.78, "structure_is_from": "the Materials Project"}], "energy_above_that_mixture_meV_per_atom": 13}, "notes_on_the_results": {"notes": ["The CsAu in the mixture lies 6 meV per atom below a measured form, which is in space group Pm-3m (COD 1517937).", "Another structure of this formula, one from Alexandria in space group I4/m, lies 47 meV per atom above the crystal.", "No moments survive from a start with parallel spins.", "The band gap is indirect, from M to R. The least direct gap lies at M."]}, "run_times": {"relaxation_and_ground_state": ["The learned potential PET-MAD, first guess at the structure, which DFT may not use (10 atoms): 10 s on 4 vCPUs (AMD EPYC).", "Our DFT code, r²SCAN single point, 2 runs (10 atoms): 4 s (25 k-points) and 12 s (32 k-points, spin-polarised) on 4 vCPUs (AMD EPYC).", "Our DFT code, r²SCAN relaxation (10 atoms, 32 k-points, 5 steps): 18 s on 4 vCPUs (AMD EPYC).", "Our DFT code, r²SCAN relaxation (10 atoms, 98 k-points, 2 steps): 14 s on 16 vCPUs (Intel Xeon).", "Our DFT code, r²SCAN single point with band energies, 3 runs (10 atoms, 32 k-points): from 9 s (bands at 15 k-points) to 12 s (bands at 39 k-points) on 4 vCPUs (AMD EPYC), summing to 31 s.", "Our DFT code, r²SCAN+SOC single point with band energies (10 atoms, 25 k-points, bands at 11 k-points): 7 s on 16 vCPUs (AMD EPYC).", "Together these used 11 vCPU-minutes."]}}